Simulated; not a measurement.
{"material": "amorphous SiO₂/largely crystalline HfO₂ with an oxide layer of Ce", "family": "dipole layers between amorphous silica and largely crystalline hafnia", "design": {"dopant": "Ce", "codopant": null, "share": 50}, "added_cations_1e14_per_cm2": {"Ce": 7.26}, "method": "Learned potentials made this structure. NEP89 quenched the two films, and PET-MAD relaxed them, and then, with every mass set to 25 u, melted the middle of the stack at 5000 K, held it at 3200 K for 4.5 ps, cooled it to 1400 K in 9 ps and then to 100 K, and relaxed it. r²SCAN at 500 eV (PAW, Γ point, dipole correction) then relaxed it for up to 12 steps, towards 0.12 eV/Å. Atoms tagged 0 stayed where the potentials put them, and those tagged 2 moved as one body. The undoped stacks' and crystalline oxides' values were calculated beforehand in the DFT code, with the same PAW files. A threshold shift is the vacuum step of a blank, which is the same stack with a layer of HfO₂, less this stack's.", "check_against_measurements": "This method missed its check: for six elements, differences between mean shifts were 0.32 V off, where 0.25 was allowed and predicting no change gives 0.44. That supports a large change's direction, and not its size. The other quantities are unchecked. No measured shift was compared for Ce.", "limits": "There is no silicon channel, gate metal or fixed charge, and the layer was put at the interface by hand. The potentials have no explicit long-range electrostatics. PET-MAD's energies favour large dipoles more than r²SCAN's do, so it probably exaggerates differences between layers. The slab's free faces can set its gap. The melt's height is fixed by an assumed volume for each oxide, which the added thickness mostly repeats.", "note": "This is one small glass. Its step scatters from glass to glass by 0.6 to 1.2 V, depending on the layer, so only the mean of many is a prediction. A state's shares are as the DFT code divides it among the atoms, and another division would give other shares.", "zero_of_the_shifts": "The blank only adds HfO₂ to HfO₂, which should shift nothing, yet its vacuum step lies 0.26 ± 0.05 V from that of the stack with no layer, for an unknown cause. So the zero of these shifts is unsure by about that much, and those from the blank were mostly more negative than the measured ones.", "threshold_shift_of_all_cells_V": {"mean": -0.481, "standard_error": 0.057, "cells": 124, "mean_from_the_stack_with_no_layer": -0.22}, "r2SCAN": {"vacuum_step_hafnia_less_silica_eV": -1.454, "slab_gap_eV": 1.528, "highest_filled_state_shares": {"O": 0.92, "Si": 0.01, "Hf": 0.06, "Ce": 0.01}, "lowest_empty_state_shares": {"O": 0.03, "Si": 0.0, "Hf": 0.0, "Ce": 0.97}, "threshold_shift_V": 0.503, "largest_force_left_eV_per_angstrom": 0.115, "dopants": {"Ce": {"effective_coordination_number": 5.25, "oxygen_bond_angstrom": 2.26, "share_of_its_oxygens_on_Si": 0.38, "share_of_its_oxygens_on_Hf": 0.53}}, "Si_O_Si_bridges": 40, "oxygens_on_one_Si": 16, "O_O_bonds": 0}, "structure_from_the_learned_potentials": {"cell_angstrom": [10.5, 10.5, 29.0], "elements": "O O O O Si O O Si O O O Si O O Si O O Si O O O O O O O O O O Si O Si O Si O O Si O Si O O O O Si O Si O O Si O O Si Si Si O O Si O O O O O Si Si O Si Si O Si Si Si O O O O O O O O O O Hf Hf Hf Hf Hf O Hf O O Hf Hf O O O O O O O O Hf O O O Hf Hf O Hf O O Hf Hf O Hf O O Hf O O O O O O Hf O O Hf Hf Hf O O Hf Hf Hf O Hf O O O O O O O O O O O O O O Ce O Ce O O O Ce Ce O Ce Ce Ce O O O O O O Ce", "tags": "010000101011000010001100101101100111011101101010101010001111111000110110212121212221211122121222221122121221111222212111122112112111222211111221111111111111111111111111", "positions_angstrom": [[1.927, 1.31, 7.436], [6.067, 8.871, 11.638], [3.949, 4.829, 5.665], [0.362, 1.265, 5.315], [1.901, 1.433, 5.803], [4.692, 8.739, 5.181], [0.232, 5.055, 14.033], [2.369, 4.428, 5.795], [0.86, 3.502, 11.954], [0.579, 6.617, 7.239], [10.355, 7.921, 9.57], [5.387, 7.835, 12.669], [9.398, 4.539, 7.016], [5.057, 4.369, 7.866], [8.849, 8.543, 5.861], [2.846, 0.21, 5.289], [4.585, 5.938, 18.074], [0.757, 1.27, 8.553], [10.086, 7.746, 5.14], [2.122, 8.178, 5.66], [7.26, 0.676, 11.42], [10.293, 8.922, 16.654], [7.41, 8.107, 5.228], [7.438, 3.297, 8.241], [5.271, 2.362, 9.669], [5.612, 6.641, 6.475], [4.517, 7.919, 9.299], [2.802, 9.254, 10.819], [5.364, 5.053, 6.435], [0.023, 6.257, 11.638], [4.796, 3.274, 10.98], [6.166, 9.104, 7.299], [8.04, 3.655, 6.764], [3.194, 3.483, 10.755], [2.192, 6.788, 10.115], [8.793, 8.033, 9.081], [9.86, 1.13, 7.748], [1.106, 9.595, 17.368], [7.771, 5.58, 18.288], [0.959, 2.546, 9.531], [2.357, 2.89, 5.242], [8.112, 6.71, 9.792], [0.034, 3.574, 13.346], [6.804, 4.389, 5.954], [1.787, 2.693, 10.943], [1.598, 4.3, 7.251], [7.962, 5.397, 15.255], [5.981, 8.136, 5.991], [7.989, 9.298, 9.709], [1.528, 5.65, 5.04], [9.988, 8.91, 13.155], [9.491, 1.085, 6.161], [6.012, 3.643, 8.968], [8.904, 10.156, 5.709], [3.611, 9.394, 7.487], [0.962, 7.053, 5.722], [6.72, 2.939, 14.451], [0.868, 10.475, 9.52], [0.17, 5.238, 9.335], [2.054, 1.175, 11.491], [5.863, 4.495, 10.407], [6.745, 9.913, 10.568], [3.407, 7.793, 10.476], [8.875, 8.168, 7.435], [4.966, 9.235, 8.378], [0.256, 5.11, 7.754], [4.051, 7.206, 11.884], [0.58, 6.592, 10.17], [3.306, 9.262, 5.888], [1.518, 10.222, 10.987], [5.562, 10.25, 9.478], [8.444, 2.309, 5.941], [2.509, 6.772, 23.898], [6.44, 6.638, 13.03], [2.505, 1.522, 23.9], [8.092, 7.857, 15.723], [6.006, 9.212, 23.956], [5.851, 3.986, 16.583], [4.254, 1.562, 21.946], [4.074, 1.68, 15.032], [9.507, 5.4, 22.426], [4.257, 2.815, 23.53], [0.758, 8.064, 23.528], [4.299, 1.689, 19.727], [7.756, 8.065, 23.528], [3.962, 8.729, 19.194], [0.603, 7.213, 19.744], [9.509, 0.342, 20.302], [7.756, 1.564, 21.945], [0.757, 2.814, 23.529], [0.564, 1.493, 19.772], [2.507, 9.212, 23.96], [4.541, 5.563, 14.907], [0.758, 4.286, 22.14], [0.753, 1.563, 21.944], [2.507, 3.963, 23.958], [9.506, 6.768, 23.898], [7.754, 6.814, 21.943], [0.52, 2.43, 14.386], [7.781, 3.526, 16.059], [6.005, 6.771, 23.898], [9.507, 3.96, 23.951], [2.491, 6.065, 20.062], [2.509, 0.15, 22.431], [7.858, 6.852, 19.871], [6.006, 1.522, 23.9], [6.007, 5.401, 22.427], [9.417, 2.797, 20.064], [9.55, 5.558, 20.349], [9.52, 4.295, 18.72], [5.686, 9.609, 18.639], [7.756, 9.537, 22.14], [6.007, 0.151, 22.43], [9.507, 9.208, 23.951], [6.007, 3.962, 23.955], [7.767, 1.539, 19.731], [4.255, 6.812, 21.941], [9.329, 8.078, 19.68], [7.548, 0.144, 18.227], [0.834, 3.185, 18.533], [7.812, 3.067, 18.144], [4.256, 4.285, 22.141], [4.256, 8.063, 23.528], [5.134, 2.917, 12.492], [0.488, 9.569, 12.038], [7.757, 2.815, 23.529], [0.492, 2.42, 16.357], [5.925, 4.293, 18.606], [4.257, 9.535, 22.141], [9.799, 4.065, 16.614], [4.698, 3.462, 14.446], [4.376, 6.969, 19.81], [9.508, 0.15, 22.428], [0.761, 9.537, 22.142], [2.507, 5.4, 22.428], [7.756, 4.287, 22.139], [6.098, 2.772, 19.946], [4.594, 0.72, 17.994], [2.39, 9.74, 16.387], [2.249, 3.424, 16.33], [2.462, 0.886, 20.227], [9.507, 1.518, 23.901], [0.756, 6.811, 21.944], [5.952, 0.332, 20.324], [9.272, 10.139, 13.963], [8.774, 8.065, 12.445], [6.693, 0.218, 14.847], [0.354, 5.962, 18.168], [5.777, 8.879, 16.74], [8.346, 6.123, 11.87], [1.33, 8.75, 18.735], [2.374, 6.018, 13.875], [2.966, 4.184, 13.562], [0.628, 0.699, 17.723], [8.963, 3.373, 12.94], [6.197, 6.715, 15.53], [10.03, 6.6, 15.789], [4.869, 8.376, 14.113], [7.815, 1.421, 13.346], [8.286, 10.006, 16.172], [2.506, 4.857, 17.746], [6.304, 8.015, 19.701], [3.933, 3.478, 18.874], [8.88, 1.726, 15.869], [5.985, 5.55, 20.316], [0.3, 7.848, 14.103], [1.789, 6.266, 15.899], [4.389, 10.277, 15.637]]}, "structure_after_r2SCAN": {"cell_angstrom": [10.5, 10.5, 29.0], "elements": "O O O O Si O O Si O O O Si O O Si O O Si O O O O O O O O O O Si O Si O Si O O Si O Si O O O O Si O Si O O Si O O Si Si Si O O Si O O O O O Si Si O Si Si O Si Si Si O O O O O O O O O O Hf Hf Hf Hf Hf O Hf O O Hf Hf O O O O O O O O Hf O O O Hf Hf O Hf O O Hf Hf O Hf O O Hf O O O O O O Hf O O Hf Hf Hf O O Hf Hf Hf O Hf O O O O O O O O O O O O O O Ce O Ce O O O Ce Ce O Ce Ce Ce O O O O O O Ce", "tags": "010000101011000010001100101101100111011101101010101010001111111000110110212121212221211122121222221122121221111222212111122112112111222211111221111111111111111111111111", "positions_angstrom": [[1.927, 1.31, 7.436], [6.086, 9.006, 11.6], [3.949, 4.829, 5.665], [0.362, 1.265, 5.315], [1.901, 1.433, 5.803], [4.692, 8.739, 5.181], [0.357, 5.235, 13.977], [2.369, 4.428, 5.795], [0.912, 3.685, 11.828], [0.579, 6.617, 7.239], [10.345, 7.962, 9.55], [5.395, 7.992, 12.63], [9.398, 4.539, 7.016], [5.057, 4.369, 7.866], [8.849, 8.543, 5.861], [2.846, 0.21, 5.289], [4.614, 6.303, 17.835], [0.757, 1.27, 8.553], [10.086, 7.746, 5.14], [2.122, 8.178, 5.66], [7.289, 0.807, 11.296], [10.313, 9.268, 16.44], [7.41, 8.107, 5.228], [7.438, 3.297, 8.241], [5.276, 2.36, 9.634], [5.612, 6.641, 6.475], [4.507, 7.939, 9.313], [2.834, 9.344, 10.846], [5.364, 5.053, 6.435], [-0.042, 6.324, 11.622], [4.801, 3.284, 10.927], [6.166, 9.104, 7.299], [8.04, 3.655, 6.764], [3.218, 3.532, 10.651], [2.163, 6.858, 10.196], [8.784, 8.07, 9.07], [9.86, 1.13, 7.748], [1.121, 9.934, 17.158], [7.738, 5.949, 18.03], [0.934, 2.569, 9.5], [2.357, 2.89, 5.242], [8.089, 6.763, 9.782], [0.059, 3.826, 13.189], [6.804, 4.389, 5.954], [1.804, 2.778, 10.87], [1.598, 4.3, 7.251], [8.005, 5.683, 15.054], [5.981, 8.136, 5.991], [8.0, 9.363, 9.666], [1.528, 5.65, 5.04], [9.908, 9.074, 13.045], [9.491, 1.085, 6.161], [6.017, 3.642, 8.948], [8.904, 10.156, 5.709], [3.611, 9.394, 7.487], [0.962, 7.053, 5.722], [6.773, 3.27, 14.249], [0.905, 10.483, 9.501], [0.184, 5.27, 9.337], [2.052, 1.275, 11.476], [5.881, 4.498, 10.384], [6.762, 10.01, 10.498], [3.389, 7.87, 10.48], [8.875, 8.168, 7.435], [4.966, 9.235, 8.378], [0.256, 5.11, 7.754], [4.06, 7.327, 11.888], [0.549, 6.636, 10.164], [3.306, 9.262, 5.888], [1.545, 10.314, 10.971], [5.547, 10.295, 9.438], [8.444, 2.309, 5.941], [2.477, 7.171, 23.665], [6.406, 6.778, 13.022], [2.472, 1.922, 23.668], [8.105, 8.101, 15.646], [5.974, 9.611, 23.724], [5.882, 4.323, 16.363], [4.222, 1.961, 21.714], [4.101, 2.009, 14.998], [9.475, 5.8, 22.194], [4.225, 3.215, 23.298], [0.726, 8.463, 23.296], [4.274, 2.051, 19.498], [7.723, 8.464, 23.295], [3.948, 9.057, 18.875], [0.559, 7.576, 19.516], [9.488, 0.713, 20.064], [7.724, 1.964, 21.713], [0.725, 3.213, 23.296], [0.554, 1.855, 19.56], [2.475, 9.612, 23.727], [4.465, 5.827, 14.838], [0.726, 4.685, 21.908], [0.721, 1.963, 21.712], [2.475, 4.363, 23.725], [9.473, 7.168, 23.666], [7.722, 7.214, 21.711], [0.456, 2.609, 14.19], [7.814, 3.817, 15.869], [5.973, 7.17, 23.666], [9.475, 4.359, 23.719], [2.465, 6.44, 19.804], [2.477, 0.55, 22.199], [7.818, 7.215, 19.631], [5.974, 1.922, 23.668], [5.974, 5.8, 22.195], [9.405, 3.17, 19.884], [9.505, 5.946, 20.118], [9.512, 4.633, 18.531], [5.69, 9.964, 18.459], [7.724, 9.937, 21.908], [5.975, 0.55, 22.198], [9.475, 9.608, 23.719], [5.975, 4.362, 23.722], [7.75, 1.913, 19.526], [4.222, 7.212, 21.709], [9.283, 8.419, 19.315], [7.534, 0.515, 18.025], [0.835, 3.538, 18.347], [7.808, 3.419, 17.963], [4.224, 4.685, 21.908], [4.224, 8.462, 23.296], [5.148, 2.898, 12.428], [0.468, 9.687, 11.977], [7.725, 3.215, 23.296], [0.489, 2.723, 16.158], [5.912, 4.644, 18.405], [4.225, 9.935, 21.909], [9.805, 4.359, 16.438], [4.743, 3.72, 14.326], [4.353, 7.336, 19.574], [9.476, 0.55, 22.196], [0.728, 9.936, 21.909], [2.475, 5.8, 22.196], [7.724, 4.686, 21.907], [6.066, 3.139, 19.737], [4.584, 1.052, 17.79], [2.404, 10.04, 16.173], [2.205, 3.774, 16.086], [2.444, 1.243, 20.006], [9.475, 1.918, 23.668], [0.724, 7.211, 21.711], [5.922, 0.714, 20.103], [9.194, 10.338, 13.804], [8.728, 8.176, 12.374], [6.662, 0.535, 14.663], [0.328, 6.3, 17.959], [5.877, 9.197, 16.584], [8.3, 6.167, 11.871], [1.323, 9.108, 18.541], [2.411, 6.207, 13.765], [3.097, 4.41, 13.318], [0.656, 1.039, 17.503], [8.979, 3.762, 12.768], [6.197, 6.951, 15.492], [10.018, 6.875, 15.684], [4.893, 8.606, 14.044], [7.795, 1.675, 13.176], [8.272, 10.271, 16.032], [2.498, 5.224, 17.518], [6.266, 8.402, 19.575], [3.926, 3.829, 18.61], [8.854, 2.008, 15.684], [5.971, 5.91, 20.08], [0.254, 8.049, 14.002], [1.814, 6.602, 15.797], [4.422, 10.545, 15.455]]}, "run_times": ["melt and quench of 2 cells with the learned potential PET-MAD, 64 runs (168 atoms): 2,114 to 5,692 s each on 4 vCPUs (AMD EPYC, Intel Xeon).", "r²SCAN relaxation, 128 runs (168 atoms): 595 to 18,327 s each on 16 vCPUs (AMD EPYC, Intel Xeon).", "HSE06 single point, 4 runs (168 atoms): 548 to 1,435 s each on 16 vCPUs (AMD EPYC, Intel Xeon)."]}